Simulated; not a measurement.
{"formula": "RbTl(SO4)2", "space_group": "R32", "property": "Raman spectrum", "method": {"name": "harmonic modes at Γ, from force constants, Born charges and Raman tensors by perturbation theory in r²SCAN, with Placzek's formula for a powder's areas at 532 nm and 300 K, off resonance", "program": "The DFT code, with our own scripts for the modes, their symmetries and their areas", "known_error": "In our tests on 40 insulators, half of 110 measured Raman lines were met within 1.4%, and nine in ten within 7%; none of those crystals had an imaginary mode at Γ."}, "notes": ["Strongest means of largest area. Widths aren't calculated, and a narrow line may stand taller.", "A mode whose frequency is imaginary or zero has no Raman strength.", "Only a few kinds of bond are examined in naming a mode's motion, so it may also stretch others.", "Polar modes are given at their transverse frequencies, with only the Raman area that is scattered within about 15 cm⁻¹ of those. Their longitudinal and oblique waves scatter at other frequencies, and are left out of the lines, the total and the shares.", "A negative frequency is an imaginary one.", "The vibrations are calculated without spin–orbit coupling, which can shift them with such heavy atoms.", "The remaining notes are on the crystal's structure and ground state.", "A real form can lie above another if it is made at high pressure or temperature. DFT can also misrank two forms, as r²SCAN puts rutile above anatase, and hcp Co above bcc.", "The gap in r²SCAN is typically 20 to 30% too narrow, by our tests."], "caution": "Some of these results are doubtful; see the notes after them.", "structure": {"cell": {"a": 4.903, "c": 25.857}, "sites": [["Rb", "3a", 0, 0, 0], ["Tl", "3b", 0, 0, 0.5], ["S", "6c", 0, 0, 0.2415], ["O", "6c", 0, 0, 0.2976], ["O", "18f", 0.0052, 0.7159, 0.2219]], "relaxed_in": "r²SCAN", "starting_structure": "a calculated one from the Materials Project"}, "values": {"lines_allowed_by_symmetry": 16, "strongest_line_cm-1": null, "strongest_line_percent_of_area": null, "strongest_line_efficiency_1e-9_per_cm_per_sr": null, "total_efficiency_1e-9_per_cm_per_sr": null, "lines": [{"frequency_cm-1": -57, "symmetry": "E", "area_percent_of_strongest": null, "kinetic_energy_and_motion": "O 79%"}, {"frequency_cm-1": 80, "symmetry": "E", "area_percent_of_strongest": null, "kinetic_energy_and_motion": "Rb 66%, O 17%"}, {"frequency_cm-1": 107, "symmetry": "E", "area_percent_of_strongest": null, "kinetic_energy_and_motion": "O 67%, Tl 25%"}, {"frequency_cm-1": 131, "symmetry": "E", "area_percent_of_strongest": null, "kinetic_energy_and_motion": "O 77%"}, {"frequency_cm-1": 170, "symmetry": "A1", "area_percent_of_strongest": null, "kinetic_energy_and_motion": "O 76%, S 24%; shifts SO₄ groups"}, {"frequency_cm-1": 189, "symmetry": "E", "area_percent_of_strongest": null, "kinetic_energy_and_motion": "O 74%, Tl 16%"}, {"frequency_cm-1": 281, "symmetry": "A1", "area_percent_of_strongest": null, "kinetic_energy_and_motion": "O 88%; turns SO₄ groups"}, {"frequency_cm-1": 429, "symmetry": "E", "area_percent_of_strongest": null, "kinetic_energy_and_motion": "O 98%; bends SO₄ groups"}, {"frequency_cm-1": 436, "symmetry": "E", "area_percent_of_strongest": null, "kinetic_energy_and_motion": "O 98%; bends SO₄ groups"}, {"frequency_cm-1": 568, "symmetry": "A1", "area_percent_of_strongest": null, "kinetic_energy_and_motion": "O 81%, S 19%; bends SO₄ groups"}, {"frequency_cm-1": 617, "symmetry": "E", "area_percent_of_strongest": null, "kinetic_energy_and_motion": "O 75%, S 25%; bends SO₄ groups"}, {"frequency_cm-1": 621, "symmetry": "E", "area_percent_of_strongest": null, "kinetic_energy_and_motion": "O 73%, S 27%; bends SO₄ groups"}, {"frequency_cm-1": 961, "symmetry": "E", "area_percent_of_strongest": null, "kinetic_energy_and_motion": "O 58%, S 42%; stretches S–O antisymmetrically"}, {"frequency_cm-1": 989, "symmetry": "A1", "area_percent_of_strongest": null, "kinetic_energy_and_motion": "O 99%; stretches S–O symmetrically"}, {"frequency_cm-1": 1019, "symmetry": "E", "area_percent_of_strongest": null, "kinetic_energy_and_motion": "O 59%, S 40%; stretches S–O antisymmetrically"}, {"frequency_cm-1": 1261, "symmetry": "A1", "area_percent_of_strongest": null, "kinetic_energy_and_motion": "O 56%, S 44%; stretches S–O antisymmetrically"}], "optical_modes_by_where_symmetry_allows_them": {"Raman": "5A1", "infrared": "6A2", "Raman and infrared": "11E"}, "mean_electronic_permittivity": 2.89}, "ground_state": {"method": "r²SCAN", "program": "dft", "energy_above_hull_meV_per_atom": 13, "magnetic_order": "none"}, "notes_on_the_results": {"notes": ["By the unsettled areas, the line of largest area above 50 cm⁻¹, at 281 cm⁻¹ and of symmetry A1, has an efficiency of 732 × 10⁻⁹ per cm and steradian, and 52% of the area of all the transverse lines above 50 cm⁻¹. Together, they have 1413 × 10⁻⁹ per cm and steradian.", "No strongest line or area counts as a value, since the structure is unstable as calculated.", "In the vibration at 281 cm⁻¹, with the largest move of an atom taken as 0.1 Å, the first-order changes of length include +0.08 Å for Tl–O (2.25 Å long) and −0.07 to −0.02 Å for Rb–O (2.98 to 3.39 Å long, and changing most at 3.39).", "For the three strongest lines by the unsettled areas, the sites with at least 15% of the kinetic energy are: O2 (81%) in the A1 line at 281 cm⁻¹; O2 (58%) and S (42%) in the E line at 961 cm⁻¹; O1 (50%) and S (44%) in the A1 line at 1261 cm⁻¹. An element's sites are numbered in the structure's order.", "With a least direct gap of only 2.74 eV in r²SCAN, the Raman strengths are rough, and in our test a gap of 1.2 eV gave ZnO the wrong strongest line. They grow fast as a gap narrows, so any error in the gap shows in them, and a laser of 2.33 eV that is near the real gap, or above it, gives other strengths, by resonance.", "An imaginary frequency means that in r²SCAN the crystal would distort along that vibration. Moving the atoms along the vibration at 57i cm⁻¹ would lower the space group to C2, or further, depending on how its components are combined.", "Its harmonic spectrum, by frozen waves, has a mode of 57i cm⁻¹ at Γ, so the crystal may distort at 0 K, and all of this is for the undistorted structure.", "The remaining notes are on the crystal's structure and ground state.", "The crystal lies 13 meV per atom above another structure of this formula, one from OQMD in space group C2."]}, "run_times": {"this_property": ["r²SCAN DFPT Γ-point phonons, permittivity and Born charges with their ground state (12 atoms, 108 k-points, further k-points of its own for the field's response): 29 s on 16 vCPUs (AMD EPYC).", "r²SCAN DFPT Raman tensors and χ⁽²⁾ with their ground state (12 atoms, 5×5×5 k-mesh, further k-points of its own for the field's response): 56 s on 16 vCPUs (AMD EPYC).", "Together these used 23 vCPU-minutes."]}}